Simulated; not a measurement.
{"formula": "Rb3K2CuSb2", "space_group": "R-3m", "property": "electric field gradients and quadrupole couplings", "method": {"name": "r²SCAN+rVV10", "program": "dft", "known_error": "In our tests on 74 crystals, 83 quadrupole couplings of various elements lay typically 10% from the measured ones, and within 25% four times in five, though small ones can be far off."}, "notes": ["The gradients are for atoms at rest. Vzz is the tensor's principal value of largest size. A coupling is the size of eQVzz/h, for the isotope's tabulated quadrupole moment Q (Stone, IAEA, INDC(NDS)-0833, 2021). A site's number counts its element's sites in the structure's order.", "Spin–orbit coupling is left out, which can move the gradients at and beside Sb. In our tests it moved some heavy elements' by next to nothing, and Bi's in Bi₂Se₃ by over half.", "The remaining notes are on the crystal's structure and ground state.", "The gap in r²SCAN+rVV10 is typically 20 to 30% too narrow, by our tests.", "With spin–orbit coupling a gap in r²SCAN+rVV10 is usually too narrow, so it needn't be nearer the real one than the gap without."], "values": {"sites": {"Rb1": {"Vzz_1e21_V_per_m2": 0.42, "asymmetry": 0.0, "isotope": "87Rb", "quadrupole_coupling_size_MHz": 1.35, "highest_NQR_line_MHz": 0.675}, "Rb2": {"Vzz_1e21_V_per_m2": 4.11, "asymmetry": 0.0, "isotope": "87Rb", "quadrupole_coupling_size_MHz": 13.3, "highest_NQR_line_MHz": 6.63}, "K": {"Vzz_1e21_V_per_m2": 0.98, "asymmetry": 0.0, "isotope": "39K", "quadrupole_coupling_size_MHz": 1.43, "highest_NQR_line_MHz": 0.717}, "Cu": {"Vzz_1e21_V_per_m2": -8.79, "asymmetry": 0.0, "Vzz_axis": "along c (towards a neighbouring Sb)", "isotope": "63Cu", "quadrupole_coupling_size_MHz": 46.7, "highest_NQR_line_MHz": 23.4}, "Sb": {"Vzz_1e21_V_per_m2": 1.24, "asymmetry": 0.0, "isotope": "121Sb", "quadrupole_coupling_size_MHz": 16.2, "highest_NQR_line_MHz": 4.87}}}, "structure": {"cell": {"a": 6.015, "c": 28.089}, "sites": [["Rb", "3a", 0, 0, 0], ["Rb", "6c", 0, 0, 0.1398], ["K", "6c", 0, 0, 0.2843], ["Cu", "3b", 0, 0, 0.5], ["Sb", "6c", 0, 0, 0.4117]], "relaxed_in": "r²SCAN+rVV10", "starting_structure": "a calculated one from the Open Quantum Materials Database"}, "ground_state": {"method": "r²SCAN+rVV10", "program": "dft", "energy_above_hull_meV_per_atom": 0, "magnetic_order": "none"}, "notes_on_the_results": {"notes": ["By Löwdin's projections, Cu's d orbitals hold 9.85 electrons, and dxy + dx²−y² − (dxz + dyz)/2 − dz² is +0.11, with z along the axis of Vzz. These counts move charge from anions to cations, so they compare only between sites with like neighbours, and to about 0.03 electron. A positive imbalance makes Vzz more positive, but uneven p orbitals, which aren't counted, often outweigh it."]}, "run_times": {"this_property": ["r²SCAN+rVV10 single point with electric field gradients (8 atoms, 196 k-points): 33 s on 4 vCPUs (Intel Xeon).", "r²SCAN+rVV10 single point (8 atoms, 196 k-points): 34 s on 4 vCPUs (Intel Xeon).", "Together these used 4.5 vCPU-minutes."]}}